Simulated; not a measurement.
{"formula": "SrCa4Te5", "space_group": "I4/mmm", "property": "band gap", "method": {"name": "HSE06, without phonons or spin–orbit coupling, but for the values that name the coupling", "program": "dft", "known_error": "In our tests on 150 semiconductors to which it gave 1 to 4 eV, HSE06 missed the measured gap by 0.3 eV on average, and was up to about 1 eV too narrow in ionic ones."}, "notes": ["HSE06's band edges were sought on its k-mesh, at points where the ground state's bands lie at or near their edges, and where its own levels pointed to a narrower gap. So a place that symmetry doesn't fix is usually taken from those bands, and is only rough.", "The change that spin–orbit coupling makes to the gap is from HSE06 made self-consistent with it.", "In our tests on 16 gaps under 4 eV, HSE06 with the coupling was 0.2 eV narrower than measured on average, and it can be 1 eV narrower in an ionic crystal.", "Coordinates of k are in the reciprocal axes of the conventional cell."], "structure": {"cell": {"a": 4.542, "c": 32.041}, "sites": [["Sr", "2a", 0, 0, 0], ["Ca", "4e", 0, 0, 0.2011], ["Ca", "4e", 0, 0, 0.3987], ["Te", "2b", 0, 0, 0.5], ["Te", "4e", 0, 0, 0.1026], ["Te", "4e", 0, 0, 0.2997]], "relaxed_in": "r²SCAN+rVV10", "starting_structure": "a calculated one from the Alexandria database"}, "values": {"band_gap_eV": 2.3, "gap_type": "indirect", "valence_top_at": "Γ", "conduction_bottom_at": "zone-boundary point k = (0, 0, 1)", "least_direct_gap_eV": 2.37, "least_direct_gap_at": "near k = (0, 0, 0.33)", "band_gap_with_spin_orbit_eV": 2.0, "least_direct_gap_with_spin_orbit_eV": 2.06}, "ground_state": {"method": "r²SCAN+rVV10", "program": "dft", "energy_above_hull_meV_per_atom": 11, "band_gap_eV": 1.91, "band_gap_with_spin_orbit_eV": 1.64, "magnetic_order": "none"}, "notes_on_the_results": {"notes": ["At their nearest, the two edges' k-points lie 0.20 Å⁻¹ apart."]}, "run_times": {"this_property": ["HSE06 single point with band energies, 2 runs (10 atoms, 25 k-points): 19 s (bands at 2 k-points) and 21 s (bands at 4 k-points) on 16 vCPUs (AMD EPYC).", "HSE06+SOC single point with band energies (10 atoms, 25 k-points, bands at 2 k-points): 89 s on 32 vCPUs (AMD EPYC).", "Together these used 58 vCPU-minutes."]}}